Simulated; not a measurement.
{"formula": "RbFeF4", "space_group": "P4/mmm", "property": "electric field gradients and quadrupole couplings", "method": {"name": "r²SCAN+U (U = 2.5 eV on Fe)", "program": "dft", "known_error": "In our tests on 74 crystals, none a known magnet or with a U, 83 quadrupole couplings lay typically 10% from the measured ones, but small ones can be far off, and in four salts with nearly degenerate d orbitals Fe's Mössbauer splittings were mostly 1.6 to 3 times too large."}, "notes": ["The gradients are for atoms at rest. Vzz is the tensor's principal value of largest size. A coupling is the size of eQVzz/h, for the isotope's tabulated quadrupole moment Q (Stone, IAEA, INDC(NDS)-0833, 2021). A site's number counts its element's sites in the structure's order.", "The gradients are those of the magnetic state, whose order, uneven filling of the orbitals or slight distortion can give a site a gradient or an asymmetry that the structure's symmetry forbids. Where it makes a site's atoms differ, the largest is given. An NQR line leaves out the hyperfine field of that order, which would split it.", "The remaining notes are on the crystal's structure and ground state.", "A real form can lie above another if it is made at high pressure or temperature. DFT can also misrank two forms, as r²SCAN puts rutile above anatase, and hcp Co above bcc.", "In our tests on five chlorides and bromides, the gap in r²SCAN with a U was up to 1.5 eV too narrow. We have tested no fluoride, whose gap may be several eV too narrow.", "r²SCAN+U can choose the wrong magnetic order, or give one to a crystal that really has none."], "values": {"sites": {"Rb": {"Vzz_1e21_V_per_m2": 1.72, "asymmetry": 0.0, "Vzz_axis": "along c", "isotope": "87Rb", "quadrupole_coupling_size_MHz": 5.55, "highest_NQR_line_MHz": 2.77}, "Fe": {"Vzz_1e21_V_per_m2": -6.33, "asymmetry": 0.0}, "F1": {"Vzz_1e21_V_per_m2": 11.5, "asymmetry": 0.06}, "F2": {"Vzz_1e21_V_per_m2": 5.45, "asymmetry": 0.0}}}, "structure": {"cell": {"a": 3.888, "c": 6.427}, "sites": [["Rb", "1a", 0, 0, 0], ["Fe", "1d", 0.5, 0.5, 0.5], ["F", "2e", 0, 0.5, 0.5], ["F", "2h", 0.5, 0.5, 0.2058]], "relaxed_in": "r²SCAN+U (U = 2.5 eV on Fe)", "starting_structure": "a calculated one from the Materials Project"}, "ground_state": {"method": "r²SCAN+U", "program": "dft", "energy_above_hull_meV_per_atom": 18, "magnetic_order": "antiferromagnetic"}, "notes_on_the_results": {"notes": ["The remaining notes are on the crystal's structure and ground state.", "The crystal lies 18 meV per atom above another structure of this formula, a measured one (COD 1000439) in space group Pbcm."]}, "run_times": {"this_property": ["r²SCAN+U single point with electric field gradients (12 atoms, 200 k-points, spin-polarised): 31 s on 4 vCPUs (AMD EPYC)."]}}